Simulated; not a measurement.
{"material": "amorphous Pr₂Si₂O₇ on GaP", "family": "amorphous insulators on silicon, germanium and other cubic channels", "design": {"channel": "GaP", "host": "Pr", "guest": "Si", "share": 0.5, "nitrogen": 0}, "what": "band alignment of amorphous Pr₂Si₂O₇ and GaP(001), as the mean of 10 stacks", "method": "A stack is periodic, with two abrupt interfaces on GaP(001), and has no native oxide, interlayer, hydrogen or fixed charge. Both of the channel's faces end in Ga. The insulator has just enough extra anions to take the electrons of the faces' cut bonds. The insulator was melted and quenched between the faces by the learned potential PET-MAD, with every mass set to 25 u, under restraints that keep the channel whole, its back bonds free of anions, the anions apart and the film unpolarised. Then r²SCAN relaxed it for up to about eight steps at one k-point, with the channel's inner planes held, and lined up the two sides by the potentials at their atoms. The insulator's edges are medians over 6 cells of the glass alone, which PET-MAD quenched and r²SCAN relaxed. They are from PBE0 with 1/ε∞ of exact exchange, in one snapshot of PET-MAD's zero-point and 300 K vibrations. The channel's edges are HSE06's at r²SCAN's lattice, with the valence edge raised as spin–orbit coupling raises r²SCAN's. The code is our DFT code, but for the channel's lattice and spin–orbit shift and the glass's ε∞, which are VASP's. The optical permittivity is from r²SCAN in VASP.", "check_against_measurements": {"summary": "This method failed its check, against internal photoemission from one group on 12 channels and photoemission from seven groups on silicon. Between channels, a change in the insulator's conduction edge over the channel's valence edge was 0.68 eV off (root mean square), where 0.5 was allowed and predicting no change gives 0.70. A change of insulator was 0.69 eV off for electrons, against 0.64, and 0.87 for holes, against 0.92. Without silica, both were about twice as far off as predicting no change. Against internal photoemission, the conduction edges of insulators other than silica lay 0.5 eV too low on silicon, on average, and 0.5 eV too high on germanium. Barriers for holes were 0.7 eV too high on average, and Al₂O₃'s and HfO₂'s on silicon 0.9 to 2.3 eV too high. Nine of the alloy channels weren't compared, SiGe among them. The channel's gap, which the barrier for electrons subtracts, is unchecked, as are the density, the permittivity and the bonds.", "properties": {}}, "known_limit": "Where our DFT code holds a lanthanide's 4f shell in the core, it uses pslibrary's PAW files with an added f projector. That projector was set by agreement with VASP, so a repeat in VASP isn't wholly independent.", "caveats": ["The potential feels no long-range field, and it sets where the ions near the interface end up, and so the interface's dipole. Melting eight pairs again in r²SCAN moved their mean barriers by up to 0.7 eV, and the standard errors leave that out.", "A stack has a gap if r²SCAN gives it over 0.3 eV at its one k-point. The others are averaged in, and the mean is unsound if they are the majority.", "The learned potential treated Pr as La. DFT has Pr with its 4f shell in the core, so the edges leave out any 4f levels.", "By our own rule, a cell is partly crystallised if its cations' strongest Bragg peak is over half a perfect crystal's. Glassy ones have 0.15 to 0.4 of it, and some lie between.", "The hybrid's gaps of these glasses can miss those of real films by about 2 eV either way. Silica's is 9.9 eV against a measured 8.9 (Afanas'ev and Stesmans, 2000)."], "percent_of_stacks_with_a_gap": 100.0, "channel_gap_ev": 2.237, "values": {"electron_barrier_ev": 2.136, "hole_barrier_ev": 2.391, "insulator_gap_ev": 6.764, "density_g_cm3": 4.643, "optical_permittivity": 3.171}, "standard_errors_of_sampling": {"electron_barrier_ev": 0.087, "hole_barrier_ev": 0.089, "insulator_gap_ev": 0.037, "density_g_cm3": 0.033, "optical_permittivity": 0.015}, "standard_deviation_between_stacks_ev": 0.246, "with_the_glass_edges_from": {"r2scan": {"electron_barrier_ev": 1.459, "hole_barrier_ev": 1.02}, "hse06": {"electron_barrier_ev": 1.752, "hole_barrier_ev": 1.736}, "dielectric_dependent_pbe0_at_rest": {"electron_barrier_ev": 2.297, "hole_barrier_ev": 2.513}}, "partly_crystallised_but_counted_with_the_rest": {"stacks": "0 of 10", "cells_of_the_glass": "0 of 6"}, "definitions": "The barrier for holes is the channel's valence edge less the insulator's, and that for electrons is the insulator's conduction edge less the channel's. By our own rule, the glass's valence edge passes over one filled level for every 20 anions, which in oxides usually puts it 0.2 to 0.7 eV under the highest, and with nitrogen can put it further. Its conduction edge passes over up to as many empty levels that are spread over fewer than ten atoms.", "run_times": ["r²SCAN and HSE06 on the channel's crystal in our DFT code (8 atoms): 15 s on 16 vCPUs (AMD EPYC).", "melt, quench and vibrations of the glass with PET-MAD, 6 runs (99 atoms): 2,233 to 3,428 s each on 4 vCPUs (AMD EPYC).", "r²SCAN relaxation of the glass in our DFT code, 6 runs (99 atoms): 174 to 683 s each on 16 vCPUs (AMD EPYC, Intel Xeon).", "levels of the glass in our DFT code, once with HSE06 and twice with dielectric-dependent PBE0, 6 runs (99 atoms): 172 to 386 s each on 16 vCPUs (AMD EPYC, Intel Xeon).", "melt and quench of the insulator on the channel with PET-MAD, 10 runs (221 atoms): 524 to 1,483 s each on 16 vCPUs (AMD EPYC, Intel Xeon).", "r²SCAN relaxation of the stack in our DFT code, 10 runs (221 atoms): 180 to 525 s each on 16 vCPUs (AMD EPYC, Intel Xeon)."]}